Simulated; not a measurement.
{"material": "amorphous SiO₂/largely crystalline HfO₂ with an oxide layer of 75% Po and 25% Ga", "family": "dipole layers between amorphous silica and largely crystalline hafnia", "design": {"dopant": "Po", "codopant": "Ga", "share": 25}, "added_cations_1e14_per_cm2": {"Ga": 1.81, "Po": 5.44}, "method": "Learned potentials made this structure. NEP89 quenched the two films, and PET-MAD relaxed them, and then, with every mass set to 25 u, melted the middle of the stack at 5000 K, held it at 3200 K for 4.5 ps, cooled it to 1400 K in 9 ps and then to 100 K, and relaxed it. r²SCAN at 500 eV (PAW, Γ point, dipole correction) then relaxed it for up to 12 steps, towards 0.12 eV/Å. Atoms tagged 0 stayed where the potentials put them, and those tagged 2 moved as one body. The undoped stacks' and crystalline oxides' values were calculated beforehand in the DFT code, with the same PAW files. A threshold shift is the vacuum step of a blank, which is the same stack with a layer of HfO₂, less this stack's.", "check_against_measurements": "This method missed its check: for six elements, differences between mean shifts were 0.32 V off, where 0.25 was allowed and predicting no change gives 0.44. That supports a large change's direction, and not its size. The other quantities are unchecked. No measured shift was compared for Ga. No measured shift was compared for Po.", "limits": "There is no silicon channel, gate metal or fixed charge, and the layer was put at the interface by hand. The potentials have no explicit long-range electrostatics. PET-MAD's energies favour large dipoles more than r²SCAN's do, so it probably exaggerates differences between layers. The slab's free faces can set its gap. The melt's height is fixed by an assumed volume for each oxide, which the added thickness mostly repeats.", "note": "This is one small glass. Its step scatters from glass to glass by 0.6 to 1.2 V, depending on the layer, so only the mean of many is a prediction. A state's shares are as the DFT code divides it among the atoms, and another division would give other shares.", "zero_of_the_shifts": "The blank only adds HfO₂ to HfO₂, which should shift nothing, yet its vacuum step lies 0.26 ± 0.05 V from that of the stack with no layer, for an unknown cause. So the zero of these shifts is unsure by about that much, and those from the blank were mostly more negative than the measured ones.", "threshold_shift_of_all_cells_V": {"mean": -0.705, "standard_error": 0.066, "cells": 123, "mean_from_the_stack_with_no_layer": -0.446}, "r2SCAN": {"vacuum_step_hafnia_less_silica_eV": -0.618, "slab_gap_eV": 2.254, "highest_filled_state_shares": {"O": 0.96, "Si": 0.0, "Hf": 0.04, "Ga": 0.0, "Po": 0.0}, "lowest_empty_state_shares": {"O": 0.48, "Si": 0.02, "Hf": 0.02, "Ga": 0.0, "Po": 0.48}, "threshold_shift_V": -1.026, "largest_force_left_eV_per_angstrom": 0.452, "dopants": {"Ga": {"effective_coordination_number": 4.33, "oxygen_bond_angstrom": 1.881, "share_of_its_oxygens_on_Si": 0.22, "share_of_its_oxygens_on_Hf": 0.67}, "Po": {"effective_coordination_number": 3.78, "oxygen_bond_angstrom": 2.079, "share_of_its_oxygens_on_Si": 0.57, "share_of_its_oxygens_on_Hf": 0.38}}, "Si_O_Si_bridges": 40, "oxygens_on_one_Si": 17, "O_O_bonds": 0}, "structure_from_the_learned_potentials": {"cell_angstrom": [10.5, 10.5, 29.0], "elements": "O Si Si O O Si Si O O Si O O Si O O O O O Si O O O O O O O O O Si O O Si O O O Si Si O O O Si O O O Si O O Si O O Si Si Si O Si O O O O Si O O Si Si Si O Si Si O O O O O O Hf O Hf Hf O O O O Hf Hf O Hf O O O O O O Hf Hf O O Hf Hf O O Hf O O Hf Hf O O O O Hf Hf O O Hf O O Hf O O O O O Hf O O Hf O Hf O Hf O O O O Hf O O O Hf O O O O Hf O Ga O Po O O O O O O Ga O Po O Po O O Po O Po O O Po", "tags": "01110100000101101000111101010101000000001111011110100011100101011101100111221122212122111222121122112212222111121121112212121211122222121122112111111111111111111111111", "positions_angstrom": [[0.079, 10.281, 7.496], [8.783, 3.697, 11.08], [5.323, 5.142, 10.383], [1.095, 3.65, 9.658], [1.404, 2.57, 7.292], [7.039, 3.304, 8.905], [5.028, 10.358, 6.86], [2.867, 2.865, 5.182], [10.083, 4.404, 7.516], [9.795, 4.608, 5.904], [2.537, 8.238, 8.264], [8.558, 3.389, 9.51], [1.362, 2.436, 5.671], [10.31, 10.071, 12.262], [4.338, 0.365, 10.692], [9.0, 10.304, 5.337], [6.262, 8.921, 10.465], [5.268, 10.115, 8.44], [1.043, 3.939, 8.092], [8.203, 4.44, 5.553], [8.481, 9.299, 9.171], [8.897, 5.332, 11.362], [1.57, 1.304, 11.025], [0.52, 9.229, 9.675], [4.459, 1.349, 6.557], [9.065, 8.848, 17.712], [0.972, 0.906, 5.28], [3.945, 8.302, 10.298], [0.024, 10.211, 5.859], [2.128, 3.606, 12.086], [4.045, 9.175, 6.327], [6.06, 2.611, 11.44], [6.815, 3.069, 7.336], [0.403, 8.743, 5.337], [2.076, 5.134, 7.697], [9.358, 0.05, 8.548], [3.682, 5.298, 7.919], [0.218, 3.483, 5.144], [10.279, 6.094, 5.454], [7.656, 1.917, 5.218], [2.608, 8.037, 11.146], [2.013, 9.49, 11.572], [5.042, 3.888, 11.369], [5.602, 1.61, 12.593], [0.621, 7.326, 6.078], [3.993, 5.462, 9.521], [4.264, 0.94, 14.87], [4.899, 9.573, 9.936], [0.03, 6.58, 14.062], [2.228, 7.192, 5.867], [0.635, 10.424, 10.829], [4.264, 2.882, 6.028], [7.805, 0.562, 6.082], [8.265, 0.832, 7.627], [8.37, 9.205, 16.306], [6.285, 2.213, 9.858], [6.439, 4.778, 9.265], [6.435, 10.212, 6.078], [4.238, 3.925, 7.286], [3.609, 4.972, 15.411], [4.31, 6.599, 7.166], [1.54, 7.084, 10.255], [3.308, 7.849, 6.876], [1.133, 2.853, 11.071], [1.096, 7.949, 8.913], [9.994, 0.822, 9.84], [7.058, 3.302, 5.765], [7.78, 9.322, 10.623], [2.811, 7.093, 12.457], [5.545, 3.432, 5.149], [0.199, 7.421, 7.662], [9.365, 9.049, 14.968], [4.426, 7.368, 20.261], [4.1, 2.738, 18.058], [4.174, 3.864, 22.33], [0.292, 3.867, 23.805], [8.559, 8.954, 19.634], [6.432, 6.422, 16.605], [5.589, 5.619, 21.848], [3.059, 5.614, 22.042], [2.734, 0.363, 23.853], [4.681, 6.203, 15.55], [6.837, 2.113, 23.431], [0.1, 5.543, 19.611], [8.311, 5.614, 22.043], [6.838, 9.113, 23.431], [4.358, 0.336, 17.288], [1.984, 6.193, 19.026], [4.404, 3.596, 15.301], [7.983, 7.362, 23.855], [5.542, 3.867, 23.803], [5.586, 2.117, 21.845], [3.035, 4.367, 18.663], [1.588, 9.112, 23.432], [10.114, 3.037, 11.672], [10.142, 1.372, 14.257], [1.588, 5.613, 23.433], [4.175, 7.364, 22.332], [7.169, 8.196, 15.948], [9.512, 3.868, 20.25], [1.588, 2.113, 23.431], [0.292, 0.367, 23.804], [2.092, 1.875, 16.506], [9.425, 3.864, 22.331], [9.424, 7.366, 22.331], [0.292, 7.368, 23.807], [0.337, 2.118, 21.847], [9.588, 7.296, 20.206], [6.896, 2.397, 18.7], [9.929, 5.644, 15.909], [5.86, 5.992, 19.776], [3.06, 9.113, 22.043], [2.522, 5.206, 14.245], [0.176, 1.935, 16.075], [7.984, 0.363, 23.853], [1.564, 0.98, 19.223], [3.102, 7.216, 17.596], [3.074, 8.77, 15.985], [2.733, 7.361, 23.855], [3.06, 2.116, 22.042], [5.129, 8.092, 17.565], [8.31, 9.115, 22.043], [0.008, 2.083, 19.713], [2.734, 3.863, 23.856], [2.671, 5.028, 16.758], [9.424, 0.365, 22.33], [9.602, 1.79, 17.818], [5.254, 2.14, 19.628], [9.365, 0.333, 20.172], [4.173, 0.365, 22.33], [5.542, 0.368, 23.804], [0.339, 5.618, 21.848], [8.31, 2.115, 22.041], [5.541, 7.367, 23.806], [5.187, 9.076, 19.421], [0.338, 9.117, 21.847], [9.882, 5.631, 17.835], [2.926, 8.871, 18.709], [6.839, 5.613, 23.432], [5.589, 9.117, 21.848], [4.509, 3.992, 20.203], [4.512, 5.781, 18.255], [7.984, 3.863, 23.855], [2.34, 0.02, 17.771], [1.066, 7.252, 16.427], [7.849, 1.052, 18.0], [6.958, 10.176, 18.981], [1.048, 8.66, 14.998], [0.813, 10.171, 16.442], [8.39, 8.134, 11.647], [7.979, 5.705, 15.494], [4.498, 9.396, 13.363], [7.059, 5.631, 18.261], [4.449, 0.373, 20.152], [3.929, 2.137, 16.268], [10.442, 3.808, 15.61], [4.933, 9.612, 15.575], [7.853, 0.231, 11.411], [8.753, 0.213, 13.347], [1.294, 3.688, 19.3], [7.811, 0.249, 16.295], [1.393, 5.58, 12.667], [6.863, 7.801, 19.839], [3.751, 0.641, 12.663], [5.981, 6.309, 11.337], [7.511, 3.213, 11.969], [7.649, 6.462, 12.504]]}, "structure_after_r2SCAN": {"cell_angstrom": [10.5, 10.5, 29.0], "elements": "O Si Si O O Si Si O O Si O O Si O O O O O Si O O O O O O O O O Si O O Si O O O Si Si O O O Si O O O Si O O Si O O Si Si Si O Si O O O O Si O O Si Si Si O Si Si O O O O O O Hf O Hf Hf O O O O Hf Hf O Hf O O O O O O Hf Hf O O Hf Hf O O Hf O O Hf Hf O O O O Hf Hf O O Hf O O Hf O O O O O Hf O O Hf O Hf O Hf O O O O Hf O O O Hf O O O O Hf O Ga O Po O O O O O O Ga O Po O Po O O Po O Po O O Po", "tags": "01110100000101101000111101010101000000001111011110100011100101011101100111221122212122111222121122112212222111121121112212121211122222121122112111111111111111111111111", "positions_angstrom": [[0.079, 10.281, 7.496], [8.766, 3.684, 11.098], [5.32, 5.152, 10.394], [1.062, 3.661, 9.649], [1.404, 2.57, 7.292], [7.035, 3.325, 8.901], [5.028, 10.358, 6.86], [2.867, 2.865, 5.182], [10.083, 4.404, 7.516], [9.795, 4.608, 5.904], [2.537, 8.238, 8.264], [8.545, 3.41, 9.522], [1.362, 2.436, 5.671], [10.216, 10.2, 12.282], [4.308, 0.377, 10.64], [9.0, 10.304, 5.337], [6.225, 8.848, 10.409], [5.268, 10.115, 8.44], [1.043, 3.939, 8.092], [8.203, 4.44, 5.553], [8.48, 9.28, 9.131], [8.832, 5.306, 11.434], [1.535, 1.309, 10.98], [0.511, 9.259, 9.664], [4.459, 1.349, 6.557], [8.799, 9.148, 17.582], [0.972, 0.906, 5.28], [3.876, 8.334, 10.345], [0.024, 10.211, 5.859], [2.126, 3.632, 12.029], [4.045, 9.175, 6.327], [6.055, 2.584, 11.417], [6.815, 3.069, 7.336], [0.403, 8.743, 5.337], [2.076, 5.134, 7.697], [9.358, 0.05, 8.548], [3.682, 5.298, 7.919], [0.218, 3.483, 5.144], [10.279, 6.094, 5.454], [7.656, 1.917, 5.218], [2.544, 8.059, 11.193], [1.911, 9.497, 11.632], [5.063, 3.878, 11.364], [5.551, 1.594, 12.566], [0.621, 7.326, 6.078], [3.986, 5.459, 9.523], [3.91, 1.147, 14.76], [4.87, 9.561, 9.928], [-0.1, 6.7, 13.893], [2.228, 7.192, 5.867], [0.573, 10.442, 10.839], [4.264, 2.882, 6.028], [7.805, 0.562, 6.082], [8.265, 0.832, 7.627], [8.117, 9.497, 16.175], [6.272, 2.224, 9.829], [6.433, 4.795, 9.268], [6.435, 10.212, 6.078], [4.238, 3.925, 7.286], [3.491, 5.167, 15.411], [4.31, 6.599, 7.166], [1.497, 7.109, 10.263], [3.308, 7.849, 6.876], [1.12, 2.868, 11.055], [1.089, 7.968, 8.911], [9.939, 0.832, 9.848], [7.058, 3.302, 5.765], [7.741, 9.283, 10.566], [2.707, 7.093, 12.49], [5.545, 3.432, 5.149], [0.199, 7.421, 7.662], [9.126, 9.316, 14.833], [4.127, 7.682, 20.095], [3.654, 2.9, 18.072], [3.863, 4.194, 22.204], [-0.019, 4.196, 23.679], [8.276, 9.276, 19.519], [6.201, 6.712, 16.502], [5.278, 5.948, 21.722], [2.749, 5.943, 21.916], [2.423, 0.692, 23.727], [4.505, 6.441, 15.394], [6.527, 2.442, 23.305], [-0.19, 5.859, 19.507], [8.0, 5.944, 21.917], [6.528, 9.442, 23.305], [4.124, 0.593, 17.18], [1.712, 6.488, 18.939], [4.394, 3.843, 15.504], [7.672, 7.692, 23.729], [5.232, 4.196, 23.677], [5.276, 2.446, 21.719], [2.752, 4.649, 18.594], [1.278, 9.441, 23.306], [10.112, 3.047, 11.673], [9.939, 1.61, 14.162], [1.278, 5.942, 23.307], [3.864, 7.694, 22.206], [6.902, 8.503, 15.816], [9.186, 4.199, 20.118], [1.277, 2.443, 23.305], [-0.018, 0.696, 23.678], [1.834, 2.175, 16.39], [9.115, 4.193, 22.205], [9.114, 7.695, 22.205], [-0.019, 7.698, 23.681], [0.027, 2.447, 21.721], [9.294, 7.613, 20.059], [6.538, 2.708, 18.456], [9.725, 5.916, 15.793], [5.585, 6.316, 19.669], [2.75, 9.442, 21.917], [2.439, 5.094, 14.188], [-0.072, 2.234, 15.963], [7.673, 0.692, 23.727], [1.224, 1.282, 19.176], [2.856, 7.497, 17.561], [2.855, 8.908, 15.818], [2.422, 7.69, 23.729], [2.749, 2.445, 21.916], [4.885, 8.366, 17.455], [7.999, 9.444, 21.917], [-0.329, 2.423, 19.606], [2.424, 4.192, 23.73], [2.45, 5.327, 16.674], [9.113, 0.694, 22.204], [9.312, 2.115, 17.673], [4.982, 2.452, 19.533], [9.028, 0.676, 20.04], [3.863, 0.694, 22.204], [5.231, 0.698, 23.678], [0.029, 5.948, 21.722], [8.0, 2.444, 21.915], [5.231, 7.697, 23.68], [4.921, 9.406, 19.316], [0.028, 9.447, 21.721], [9.63, 5.862, 17.707], [2.66, 9.207, 18.566], [6.528, 5.942, 23.306], [5.278, 9.446, 21.722], [4.244, 4.32, 20.078], [4.271, 6.047, 18.131], [7.674, 4.192, 23.729], [2.089, 0.404, 17.75], [0.769, 7.514, 16.322], [7.559, 1.374, 17.831], [6.677, 10.494, 18.804], [0.864, 8.931, 14.955], [0.629, 10.422, 16.35], [8.378, 8.124, 11.595], [7.775, 6.042, 15.339], [4.356, 9.532, 13.31], [6.826, 5.977, 18.165], [4.156, 0.691, 20.021], [3.708, 2.333, 16.219], [10.238, 4.086, 15.442], [4.69, 9.841, 15.498], [7.749, 0.198, 11.332], [8.625, 0.402, 13.254], [0.998, 3.998, 19.219], [7.591, 0.55, 16.124], [1.322, 5.598, 12.672], [6.58, 8.141, 19.739], [3.663, 0.755, 12.552], [5.958, 6.289, 11.388], [7.533, 3.084, 11.981], [7.649, 6.503, 12.516]]}, "run_times": ["melt and quench of 2 cells with the learned potential PET-MAD, 64 runs (167 atoms): 2,151 to 11,276 s each on 4 vCPUs (AMD EPYC, Intel Xeon).", "r²SCAN relaxation, 127 runs (167 atoms): 520 to 3,984 s each on 16 vCPUs (AMD EPYC, Intel Xeon).", "HSE06 single point, 4 runs (167 atoms): 663 to 1,108 s each on 16 vCPUs (AMD EPYC, Intel Xeon)."]}